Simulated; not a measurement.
{"formula": "PbGa2O4", "space_group": "Ama2", "property": "spontaneous polarisation and its reversal", "method": {"name": "r²SCAN, by the Berry phase along a path from a relaxed non-polar structure, at 0 K", "program": "The DFT code, with our own scripts for that structure, the path, the branch and the barrier", "known_error": "In our tests on 22 ferroelectric phases, the polarisation at 0 K was typically 28% from the one measured at finite temperature and usually too high, by half or more in all five with barriers under 5 meV per atom. At worst it was 6.6 times the measured one in SrBi₂Ta₂O₉ and 3.5 times in Sn₂P₂S₆, or 1.9 and 2.3 times other published values, which we took up only after seeing those misses. No measurement tests the barrier or the field."}, "notes": ["The polarisation is the change from the reference, a non-polar structure halfway to the reversed crystal, on the one branch that the Berry phase follows over 7 points of a path from there to the crystal, which are interpolated and not relaxed. It is the charge that this route carries, and one that moves other atoms, or turns whole molecules, can give another size or the opposite sign.", "The reference was relaxed with its symmetry held, and is given with its own axes, origin and order of sites.", "The shifts of the crystal's sites run from the reference to the crystal, and are measured from the mean of the O atoms.", "The ideal field comes from the path's steepest slope of the energy against the polarisation, with the whole crystal turning over at once. Real crystals switch at far lower fields, by moving the walls between domains, if they don't break down first.", "Of six far references that were found, DFT was given only the two that a learned potential, PET-OMat, chose after relaxing each itself. No value here is the potential's.", "References were sought only in the crystal's primitive cell. An antipolar order that needs a larger cell wasn't tried, and could lie far lower, even below the crystal.", "Where a cation has a lone pair, as Pb, Bi and Sn can, r²SCAN can greatly overstate the polar distortion, as it did in PbTiO₃ and Sn₂P₂S₆.", "Beside a near reference, a far one is taken for the top of the polar well only where a firm path with a low barrier leads to it.", "The values leave out spin–orbit coupling.", "The remaining notes are on the crystal's structure and ground state.", "The gap in r²SCAN is typically 20 to 30% too narrow, by our tests.", "With spin–orbit coupling a gap in r²SCAN is usually too narrow, so it needn't be nearer the real one than the gap without."], "caution": "Some of these results are doubtful; see the notes after them.", "values": {"spontaneous_polarisation_μC_per_cm2": 101, "switching_barrier_upper_bound_meV_per_atom": 159, "polar_well_depth_upper_bound_meV_per_atom": 151, "ideal_switching_field_upper_bound_MV_per_cm": 56.7, "its_components_along_the_axes_μC_per_cm2": {"c": 101}, "quanta_between_branches_μC_per_cm2": {"c": 39.6}, "shifts_along_the_polarisation_Å": {"Pb": 0.95, "Ga": 0.76, "O1": 0.04, "O2": 0.02, "O3": -0.03}, "reference_band_gap_eV": 3.53, "reference_energy_above_the_crystal_meV_per_atom": 151, "reference_structure": {"space_group": "Cmcm", "cell": {"a": 4.016, "b": 10.771, "c": 9.307}, "sites": [["Pb", "4c", 0, 0.48, 0.25], ["Ga", "8f", 0, 0.1638, 0.549], ["O", "4a", 0, 0, 0], ["O", "4c", 0, 0.8579, 0.25], ["O", "8f", 0, 0.3156, 0.0483]]}}, "structure": {"cell": {"a": 8.587, "b": 9.433, "c": 5.236}, "sites": [["Pb", "4b", 0.25, 0.028, 0], ["Ga", "8c", 0.0524, 0.1726, 0.4635], ["O", "4a", 0, 0, 0.3268], ["O", "4b", 0.25, 0.1898, 0.3223], ["O", "8c", 0.0608, 0.1839, 0.8125]], "relaxed_in": "r²SCAN", "starting_structure": "a measured one from the Crystallography Open Database"}, "ground_state": {"method": "r²SCAN", "program": "dft", "energy_above_hull_meV_per_atom": 1, "magnetic_order": "none"}, "notes_on_the_results": {"notes": ["The path has a hump, 70% of the way from the crystal to the reference. It may be far smaller or absent on a better path, and another route could be easier. Without the hump, the barrier would be the reference's own height.", "The path has a gap at every point that was calculated.", "The search went on to far references, which take a large shear, or a shift of over 1.2 Å for some atom or 0.56 Å as a root mean square. Their paths' values are printed only for comparison, since a real crystal may well not switch by so long a route.", "A far one, in space group Cmcm, lies 151 meV per atom above the crystal. Its unrelaxed path's barrier is 236 meV per atom, and it carries 17.5 μC/cm².", "A far one, in space group C2/m, lies 67.6 meV per atom above the crystal. Its unrelaxed path's barrier is 549 meV per atom, and it carries 37.3 μC/cm²."]}, "run_times": {"this_property": ["r²SCAN relaxation, 2 runs (14 atoms, 48 k-points): 15 s (11 steps) and 18 s (2 steps) on 4 vCPUs.", "r²SCAN relaxation, 5 runs (14 atoms): from 7 s (48 k-points, 2 steps) to 16 s (60 k-points, 15 steps) on 16 vCPUs (Intel Xeon), summing to 58 s.", "r²SCAN single point (14 atoms, 192 k-points): 26 s on 4 vCPUs (Intel Xeon).", "r²SCAN single point (14 atoms, 240 k-points): 13 s on 16 vCPUs (Intel Xeon).", "r²SCAN single point with band energies, 6 runs (14 atoms): from 11 s (48 k-points, bands at 10 k-points) to 31 s (48 k-points, bands at 36 k-points) on 4 vCPUs (Intel Xeon), summing to 1.9 min.", "r²SCAN single point with band energies, 2 runs (14 atoms): 7 s (60 k-points, bands at 120 k-points) and 8 s (48 k-points, bands at 122 k-points) on 16 vCPUs (Intel Xeon).", "r²SCAN single point with Berry-phase polarisation, 19 runs (14 atoms): from 16 s to 32 s (both of those: 108 k-points) on 4 vCPUs (Intel Xeon), summing to 7.9 min.", "r²SCAN single point with Berry-phase polarisation, 9 runs (14 atoms, 5×5×5 k-mesh): 9 to 18 s each on 16 vCPUs (Intel Xeon), summing to 2.1 min.", "The learned potential PET-OMat, screening of polarisation-switching paths (14 atoms, 6 paths): 30 s on 4 vCPUs (AMD EPYC).", "Together these used 1.7 vCPU-hours."]}}